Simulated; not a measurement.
{"formula": "Fe4CuZn5", "space_group": "P4/mmm", "property": "magnetic ground state among collinear orders", "method": {"name": "r²SCAN", "program": "dft", "known_error": "On metals of V to Ni other than oxides and halides in our tests, it told rightly whether a magnet has a net moment or is an antiferromagnet in 82 of 96, made strong magnets' net moments 14% too large on average, and gave moments to 13 of 22 that have no magnetic order. Its competing phases and elements may have used any of our builds. Put on one zero, their energies agreed within 0.13 meV per atom in nine of ten, but about one magnetic run in fifty ended in another state."}, "notes": ["The moments are spins alone, and a site's is that within a sphere whose radius is about 0.4 of its atom's shortest bond.", "A label such as Fe1 counts that element's sites, in the structure's order.", "r²SCAN puts the magnetic metals Cr, Fe and Co too low in energy beside many of their compounds, so one that has been made can seem unstable, most of all where that element is among its competing phases.", "Plain r²SCAN's moments in the antiferromagnetic metals that we tested were about right where the measured ones are large, but 1 to 2 μB too high where those are about 2 μB or less. Plain r²SCAN also gives moments, small or large, to many metals that have no magnetic order."], "caution": "Some of these results are doubtful; see the notes after them.", "structure": {"cell": {"a": 2.552, "c": 19.193}, "sites": [["Fe", "2g", 0, 0, 0.1979], ["Fe", "2g", 0, 0, 0.3994], ["Cu", "1a", 0, 0, 0], ["Zn", "1d", 0.5, 0.5, 0.5], ["Zn", "2h", 0.5, 0.5, 0.0981], ["Zn", "2h", 0.5, 0.5, 0.2988]], "relaxed_in": "r²SCAN", "starting_structure": "a calculated one from the Alexandria database"}, "values": {"magnetic_order": "antiferromagnetic", "kind_of_order_is_decided_in_this_method": false, "net_moment_μB_per_formula_unit": 0.0, "site_moments_μB": {"Fe1": [2.73, -2.73], "Fe2": [2.72, -2.72], "Zn1": [0.08, -0.08], "Zn2": [0.05, -0.05], "Zn3": [0.08, -0.08]}, "list_of_orders": [{"order": "the ground state's order (spins opposed in none of the Fe1–Fe1 pairs at 2.55 Å, none of the Fe2–Fe2 pairs at 3.86 Å, none of the Fe1–Fe2 pairs at 3.87 Å and all of the Fe1–Fe1 pairs at 7.60 Å)", "energy_meV_per_magnetic_atom": -3.0}, {"order": "parallel spins", "energy_meV_per_magnetic_atom": 0}, {"order": "spins opposed in none of the Fe1–Fe1 pairs at 2.55 Å, all of the Fe2–Fe2 pairs at 3.86 Å, none of the Fe1–Fe2 pairs at 3.87 Å and all of the Fe1–Fe1 pairs at 7.60 Å", "energy_meV_per_magnetic_atom": 5.3}, {"order": "spins opposed in all of the Fe1–Fe1 pairs at 2.55 Å, all of the Fe2–Fe2 pairs at 3.86 Å, none of the Fe1–Fe2 pairs at 3.87 Å and none of the Fe1–Fe1 pairs at 7.60 Å", "energy_meV_per_magnetic_atom": 457}]}, "ground_state": {"method": "r²SCAN", "program": "dft", "energy_above_hull_meV_per_atom": 22}, "notes_on_the_results": {"notes": ["By their coarse meshes of k-points, the list's energies can be several meV off.", "The magnetic order is undecided, since the lowest states are too close to rank with confidence. One of them has a net moment of 10.0 μB per formula unit, and the values are for another. Spins are parallel out to 7.22 Å, and opposed in all of the Fe1–Fe1 pairs at 7.60 Å and in none at 7.66 Å.", "This is the lowest state found from 26 collinear starts. The list's distances and energies, per Fe, are from rougher runs with fewer k-points, on the structure relaxed from parallel spins. With the full k-points, and relaxed only where that promised a gain, this state lies 1.9 meV per Fe below parallel spins. Relaxing this order promised next to no gain, so its structure is the one to which the parallel start relaxed. The list leaves out further states, from +9.5 up."]}}